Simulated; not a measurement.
{"formula": "Al4(P2S6)3", "space_group": "C2", "property": "effective masses", "method": {"name": "r²SCAN+rVV10 without spin–orbit coupling or phonons, as the bare bands' conductivity masses, averaged over each edge's carriers at 300 K", "program": "The DFT code and BoltzTraP2 26.3.1", "known_error": "In our tests against HSE06 with spin–orbit coupling, r²SCAN's mean masses were 8% off for the electrons of 12 semiconductors and 13% off for the holes of nine, which were mostly too light."}, "notes": ["The layers lie in the ab plane.", "A carrier's mass is the harmonic mean over directions.", "The distance to the next band is the least at one k-point, among the states within 0.1 eV of the edge.", "The calculated cell is nearly 3 copies of a smaller one. That folds the bands, so the next band can be the same one, brought from another wavevector.", "The remaining notes are on the crystal's structure and ground state.", "The gap in r²SCAN+rVV10 is typically 20 to 30% too narrow, by our tests."], "structure": {"cell": {"a": 17.579, "b": 10.152, "c": 6.72, "beta": 106.93}, "sites": [["Al", "2a", 0, 0, 0], ["Al", "2a", 0, 0.3489, 0], ["Al", "4c", 0.1741, 0.5222, 0.0011], ["P", "4c", 0.015, 0.6827, 0.1686], ["P", "4c", 0.1462, 0.1757, 0.8327], ["P", "4c", 0.1881, 0.1874, 0.1693], ["S", "4c", 0.08, 0.8466, 0.2535], ["S", "4c", 0.0773, 0.0158, 0.7556], ["S", "4c", 0.0784, 0.1773, 0.2327], ["S", "4c", 0.0853, 0.5127, 0.2326], ["S", "4c", 0.087, 0.6712, 0.7557], ["S", "4c", 0.0859, 0.3555, 0.7675], ["S", "4c", 0.246, 0.3584, 0.2469], ["S", "4c", 0.2467, 0.1782, 0.7478], ["S", "4c", 0.2485, 0.5214, 0.7483]], "relaxed_in": "r²SCAN+rVV10", "starting_structure": "a calculated one from the Materials Project"}, "values": {"electron_mass_mₑ": 0.74, "electron_masses_by_direction_mₑ": {"at 4° from a": 0.46, "along b": 0.58, "at 4° from the normal to the ab plane": 6.9}, "electron_mass_within_layers_mₑ": 0.51, "electron_density_of_states_mass_mₑ": 1.6, "effective_density_of_conduction_states_at_300_K_per_cm3": 5e+19, "distance_to_the_next_conduction_band_eV": 0.01, "hole_mass_mₑ": 1.4, "hole_masses_by_direction_mₑ": {"along b": 0.9, "at 2° from a": 1.0, "at 2° from the normal to the ab plane": 16}, "hole_mass_within_layers_mₑ": 0.96, "hole_density_of_states_mass_mₑ": 3.2, "effective_density_of_valence_states_at_300_K_per_cm3": 1.4e+20, "distance_to_the_next_valence_band_eV": 0.01}, "ground_state": {"method": "r²SCAN+rVV10", "program": "dft", "energy_above_hull_meV_per_atom": 0, "magnetic_order": "none"}, "run_times": {"this_property": ["r²SCAN+rVV10 single point with band energies, 7 runs (28 atoms, 24 k-points): from 10 s (bands at 1 k-point) to 82 s (bands at 320 k-points) on 16 vCPUs (AMD EPYC), summing to 5.7 min.", "BoltzTraP2, band interpolation and Boltzmann transport (28 atoms, 10 bands, 632 irreducible k-points): 17 s on 4 vCPUs (AMD EPYC).", "Together these used 93 vCPU-minutes."]}}